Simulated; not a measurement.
{"formula": "Zr2ON2", "space_group": "P1", "property": "point defect", "of": {"defect": "F on O's site", "site": ["O", "1a", 0.0242, 0.7512, 0.0315]}, "method": {"name": "DD-RSH-CAM supercell at one k-point, with the atoms held where r²SCAN left them after a search in PBEsol, and corrected for its size", "program": "VASP 6.6.1, with our DFT code for the band gap and the permittivities, and pydefect 0.10.1 for the correction", "known_error": "Seventeen donors' levels were 0.19 eV from measured ones on average, but the six deeper than 0.1 eV were 0.4 off and the worst 1.7."}, "notes": ["VASP then ran DD-RSH-CAM on three of the defect's structures and on the perfect cell, with the atoms held. Those are the states that were stable in r²SCAN or might become so, and the hybrid hasn't tested any other charge. The valence-band top is the perfect cell's highest level, moved by r²SCAN's step from its k-point to the true top, and the gap of 2.9 eV is DD-RSH-CAM's by our DFT code. DD-RSH-CAM's share of exact exchange falls from 100% at short range to 14% at long range, which is the inverse of the crystal's electronic permittivity, and is half way between at 0.3 Å. Where a band edge is made of d levels whose shell isn't full, DD-RSH-CAM's gap can be far too wide: by 1 to 3 eV in the monoxides from MnO to NiO (Liu et al., 2020, J. Phys.: Condens. Matter 32, 015502). In our tests it is 0.7 eV too wide in TiO₂, whose shell is empty, and in LiCoO₂, whose cobalt has no moment, it is 6.5 eV where HSE06 gives 4.2.", "Only the nearest neighbours are listed, so longer bonds may be left out.", "A shallow level's depth isn't the hybrid's own, since the model takes its mass and permittivity from the study in r²SCAN.", "The remaining notes are on the crystal's structure and ground state.", "The gap in r²SCAN is typically 20 to 30% too narrow, by our tests."], "caution": "Some of these results are doubtful; see the notes after them.", "values": {"host_band_gap_eV": 2.94, "stable_charges": [1, 0], "transition_levels": [{"charges": "+1/0", "above_valence_band_eV": 2.93, "below_conduction_band_eV": 0.01, "kind": "shallow donor"}]}, "structure": {"cell": {"a": 8.784, "b": 8.788, "c": 8.79, "alpha": 109.63, "beta": 109.41, "gamma": 109.35}, "sites": [["Zr", "1a", 0, 0, 0], ["Zr", "1a", 0.0012, 0.4944, 0.5106], ["Zr", "1a", 0.0302, 0.2719, 0.8198], ["Zr", "1a", 0.21, 0.2385, 0.5383], ["Zr", "1a", 0.2387, 0.0142, 0.7858], ["Zr", "1a", 0.2442, 0.5279, 0.2992], ["Zr", "1a", 0.2882, 0.8159, 0.0389], ["Zr", "1a", 0.4627, 0.7696, 0.749], ["Zr", "1a", 0.4892, 0.0564, 0.5672], ["Zr", "1a", 0.5119, 0.5708, 0.0764], ["Zr", "1a", 0.529, 0.2729, 0.3287], ["Zr", "1a", 0.7157, 0.7443, 0.5426], ["Zr", "1a", 0.7391, 0.5291, 0.7797], ["Zr", "1a", 0.7413, 0.0186, 0.2923], ["Zr", "1a", 0.7876, 0.3154, 0.0439], ["Zr", "1a", 0.9616, 0.7697, 0.2564], ["O", "1a", 0.0242, 0.7512, 0.0315], ["O", "1a", 0.2342, 0.5567, 0.0456], ["O", "1a", 0.2908, 0.3005, 0.824], ["O", "1a", 0.4725, 0.4809, 0.2714], ["O", "1a", 0.5227, 0.0641, 0.8366], ["O", "1a", 0.7342, 0.2477, 0.2363], ["O", "1a", 0.7813, 0.2852, 0.7797], ["O", "1a", 0.9894, 0.0372, 0.2551], ["N", "1a", 0.0071, 0.2542, 0.0601], ["N", "1a", 0.0186, 0.5684, 0.2999], ["N", "1a", 0.2052, 0.7559, 0.7557], ["N", "1a", 0.2159, 0.9833, 0.5178], ["N", "1a", 0.2618, 0.49, 0.5256], ["N", "1a", 0.2816, 0.0721, 0.0606], ["N", "1a", 0.4769, 0.3012, 0.5524], ["N", "1a", 0.4851, 0.7976, 0.5154], ["N", "1a", 0.5129, 0.0191, 0.324], ["N", "1a", 0.5205, 0.7866, 0.0185], ["N", "1a", 0.7003, 0.5104, 0.012], ["N", "1a", 0.72, 0.7672, 0.8053], ["N", "1a", 0.7611, 0.7989, 0.3323], ["N", "1a", 0.7878, 0.5335, 0.556], ["N", "1a", 0.974, 0.2637, 0.5613], ["N", "1a", 0.9777, 0.9957, 0.742]], "relaxed_in": "r²SCAN", "starting_structure": "a calculated one from the Materials Project"}, "ground_state": {"method": "r²SCAN", "program": "our DFT code", "energy_above_hull_meV_per_atom": 0, "magnetic_order": "none"}, "notes_on_the_results": {"notes": ["Charges from +1 to −1 were calculated, in a supercell of 80 atoms whose images lie 10.1 Å apart. There, at one mean-value k-point, away from Γ, VASP relaxed 13 defect structures with PBEsol, and then, with r²SCAN, the best at each charge that the defect held. A relaxation stops, often at its first step in the second functional, once it is predicted to gain under 4 meV more in the first or 8 meV in the second, and that gain is counted. One that runs out of steps may have up to 50 meV left. The size correction (after Kumagai and Oba) uses a static permittivity of 26 to 30 by axis. Of three sites it is on the one that is lowest at a charge of +1, by 0.04 and 0.12 eV in PBEsol. Its other charges were started only there, and on another site its levels may differ. Of the eight sites that O has, only three were calculated.", "As the Fermi level rises through the gap, the defect's charge goes from +1 to 0. (+1/0) is shallow: no deeper state of its electron was found, and a hydrogen-like model with a calculated band mass of 0.67 free-electron masses binds it by roughly 0.011 eV. No negative state was found to be stable in the gap (though the crossing (+1/−1) lies only 0.18 eV inside the conduction band).", "Counting from the valence-band top, the study from r²SCAN's energies, in HSE06's gap of 2.6 eV, has (+1/0) shallow, about 0.011 eV from the conduction-band bottom by a hydrogen-like model.", "At a charge of +1, it has 4 Zr at 2.26 to 2.52 Å, where O had 4 Zr at 2.17 to 2.36 Å.", "In DD-RSH-CAM some of the charge is in a band at a charge of 0, so that state is left out.", "At a charge of −1 the extra electrons spread widely from each of the search's usual starting structures that settled in PBEsol, whose conduction band lies too low. So four distorted starting structures were relaxed again at a k-point where that band lies 0.56 eV higher. The lowest structure that kept those electrons localised was relaxed in r²SCAN at the usual k-point, and kept them there too.", "These further numbers aren't settled. A state at a charge of 0 isn't counted, since some of the charge is in a band. If it is counted, then by DD-RSH-CAM's own states, at +1, 0 and −1, (+1/0) lies 0.11 eV inside the conduction band. The energy of so spread an electron depends on the cell. At its one k-point, the perfect crystal's lowest empty level lies 0.43 eV above the conduction-band bottom, and the electron gains up to 0.25 eV by exchange with itself.", "Another form of this crystal is 2 meV per atom lower, so this one may be unstable to a distortion that this supercell can't hold."]}, "run_times": {"this_property": ["Our DFT code, r²SCAN DFPT permittivity and Born charges with their ground state (40 atoms, 3×3×3 k-mesh, further k-points of its own for the field's response): 77 s on 16 vCPUs (Intel Xeon).", "Our DFT code, RPA@r²SCAN dielectric matrix at one q-point with its ground state (40 atoms, 1 k-point, 2,180 empty bands, 100 eV screening cutoff): 62 s on 16 vCPUs (Intel Xeon).", "Our DFT code, DD-RSH-CAM single point (40 atoms, 3×3×3 k-mesh): 7.8 min on 32 vCPUs (Intel Xeon).", "Our DFT code, DD-RSH-CAM's screened stand-in single point with band energies (40 atoms, 3×3×3 k-mesh, bands at 2 k-points): 10 min on 32 vCPUs (Intel Xeon).", "Our DFT code, r²SCAN single point (40 atoms, 3×3×3 k-mesh): 23 s on 16 vCPUs (Intel Xeon).", "Our DFT code, HSE06 single point with band energies (40 atoms, 3×3×3 k-mesh, bands at 2 k-points): 7.7 min on 32 vCPUs (Intel Xeon).", "Our DFT code, r²SCAN single point with band energies (40 atoms, 48 k-points, bands at 4 k-points): 19 s on 16 vCPUs (Intel Xeon).", "Our DFT code, r²SCAN DFPT Γ-point phonons, permittivity and Born charges with their ground state (40 atoms, 3×3×3 k-mesh, further k-points of its own for the field's response): 8.4 min on 16 vCPUs (Intel Xeon).", "pydefect, finite-size charge corrections, 18 runs: 2 to 6 s each on 4 vCPUs, summing to 45 s.", "Its runs, timed or not, include those on the perfect crystal, and the semilocal search for the defect's structures."]}}